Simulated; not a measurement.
{"formula": "Yb4(AsO2)2(AsO3)(AsO4)", "space_group": "P1", "property": "magnetic ground state among collinear orders", "method": {"name": "r²SCAN", "program": "dft", "known_error": "On compounds of Ce, Yb and the actinides in our tests, it told rightly whether a magnet has a net moment or is an antiferromagnet in 29 of 41, and gave moments to 30 of 43 that have no magnetic order. Its competing phases and elements may have used any of our builds. Put on one zero, their energies agreed within 0.13 meV per atom in nine of ten, but about one magnetic run in fifty ended in another state."}, "notes": ["The moments are spins alone, and a site's is that within a sphere whose radius is about 0.4 of its atom's shortest bond.", "A label such as Yb1 counts that element's sites, in the structure's order.", "The values with spin–orbit coupling rest on a further run, with no atom moved and the spins started along c. All the others leave it out.", "r²SCAN binds trivalent Yb too weakly, by about 0.6 eV for each Yb atom beyond its usual error, and divalent YbCl₂ by 0.4, in our tests against measurement. It also puts Yb's filled 4f levels too high, which narrows the gap of a compound of divalent Yb or closes it.", "r²SCAN can give a metal moments that are too large, or that the real one lacks, and can choose the wrong order."], "caution": "Some of these results are doubtful; see the notes after them.", "structure": {"cell": {"a": 5.504, "b": 6.176, "c": 8.007, "alpha": 91.29, "beta": 91.89, "gamma": 93.81}, "sites": [["Yb", "1a", 0, 0, 0], ["Yb", "1a", 0.0243, 0.9943, 0.4929], ["Yb", "1a", 0.4584, 0.5474, 0.4976], ["Yb", "1a", 0.4901, 0.5117, 1.0254], ["As", "1a", 0.4613, 1.0505, 0.7492], ["As", "1a", 0.5244, 1.0188, 0.2546], ["As", "1a", 0.9641, 0.5117, 0.7502], ["As", "1a", 0.9392, 0.3908, 0.2723], ["O", "1a", 0.083, 0.6366, 0.5762], ["O", "1a", 0.1342, 0.6448, 0.9062], ["O", "1a", 0.2055, 0.9373, 0.2477], ["O", "1a", 0.2555, 0.4699, 0.2522], ["O", "1a", 0.3828, 0.2105, 0.5781], ["O", "1a", 0.3463, 0.189, 0.9211], ["O", "1a", 0.6326, 0.8654, 0.4262], ["O", "1a", 0.6372, 0.8511, 0.0937], ["O", "1a", 0.6739, 0.5878, 0.7618], ["O", "1a", 0.8483, 0.3226, 0.0608], ["O", "1a", 0.9403, 0.2396, 0.7172]], "relaxed_in": "r²SCAN", "starting_structure": "a calculated one from the Open Quantum Materials Database"}, "values": {"magnetic_order": "antiferromagnetic", "kind_of_order_is_decided_in_this_method": false, "net_moment_μB_per_formula_unit": 0.0, "site_moments_μB": {"Yb1": [0.52, -0.52], "Yb2": [0.5, -0.5], "Yb3": [0.54, -0.54], "Yb4": [0.6, -0.6], "As1": [0.08, -0.08], "As4": [0.05, -0.05], "O4": [0.05, -0.05], "O5": [0.06, -0.06], "O6": [0.04, -0.04], "O10": [0.05, -0.05]}, "with_spin_orbit": {"sizes_of_spin_moments_μB": {"Yb": {"from": 0.42, "to": 0.52}}}, "without_it_on_the_same_k_points": {"sizes_of_spin_moments_μB": {"Yb": {"from": 0.5, "to": 0.6}}}, "list_of_orders": [{"order": "spins opposed in none of the Yb3–Yb4 pairs at 3.79 Å, all of the Yb2–Yb3 pairs at 3.79 Å, none of the Yb1–Yb4 pairs at 4.00 Å, none of the Yb1–Yb2 pairs at 4.09 Å and all of the Yb1–Yb4 pairs at 4.38 Å", "energy_meV_per_magnetic_atom": -0.1}, {"order": "parallel spins", "energy_meV_per_magnetic_atom": 0}, {"order": "the ground state's order (spins opposed in none of the Yb3–Yb4 pairs at 3.79 Å, all of the Yb2–Yb3 pairs at 3.79 Å, none of the Yb1–Yb4 pairs at 4.00 Å, all of the Yb1–Yb2 pairs at 4.09 Å and all of the Yb1–Yb4 pairs at 4.38 Å)", "energy_meV_per_magnetic_atom": 0.4}]}, "ground_state": {"method": "r²SCAN", "program": "dft", "energy_above_hull_meV_per_atom": 201}, "notes_on_the_results": {"notes": ["By their coarse meshes of k-points, the list's energies can be several meV off.", "The crystal's relaxation moved far from the starting structure.", "The magnetic order is undecided, since the lowest states are too close to rank with confidence. One of them has a net moment of 2.0 μB per formula unit, and the values are for another. Spins are opposed in all of the Yb2–Yb3 pairs at 3.77 Å and in none of the Yb3–Yb4 pairs at 3.79 Å. The spins form (−1 1 1) layers 1.9 Å apart, two up and two down. The pairs that O bridges at over 140° are Yb–O–Yb at 4.37 Å (141°), all opposed.", "This is the lowest state found from 40 collinear starts. The list's distances and energies, per Yb, are from rougher runs with fewer k-points, on the structure relaxed from parallel spins. With the two compared states relaxed and with the full k-points, this state lies 0.4 meV per Yb below parallel spins. The order that is lowest in the list ends 0.3 meV per Yb above this one. The list leaves out further states, from +1.1 up.", "With an open 4f shell on Yb, the crystal may really have a gap: in our tests r²SCAN left none in NaYbS₂, to which HSE06 gave 2.2 eV."]}}